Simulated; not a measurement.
{"material": "amorphous SiO₂/largely crystalline HfO₂ with an oxide layer of 75% Ba and 25% Tb", "family": "dipole layers between amorphous silica and largely crystalline hafnia", "design": {"dopant": "Tb", "codopant": "Ba", "share": 75}, "added_cations_1e14_per_cm2": {"Ba": 5.44, "Tb": 1.81}, "method": "Learned potentials made this structure. NEP89 quenched the two films, and PET-MAD relaxed them, and then, with every mass set to 25 u, melted the middle of the stack at 5000 K, held it at 3200 K for 4.5 ps, cooled it to 1400 K in 9 ps and then to 100 K, and relaxed it. r²SCAN in our DFT code at 500 eV (PAW, Γ point, dipole correction) then relaxed it for up to 12 steps, towards 0.12 eV/Å. Atoms tagged 0 stayed where the potentials put them, and those tagged 2 moved as one body. The undoped stacks' and crystalline oxides' values were calculated beforehand in our DFT code, with the same PAW files. A threshold shift is the vacuum step of a blank, which is the same stack with a layer of HfO₂, less this stack's. The learned potential is poor for open 4f shells, so it melted Y in place of Tb, and only the DFT relaxation tells the two apart. There Tb is trivalent, with its 4f electrons held in the core, so their levels are left out of the gap.", "check_against_measurements": "This method missed its check: for six elements, differences between mean shifts were 0.32 V off, where 0.25 was allowed and predicting no change gives 0.44. That supports a large change's direction, and not its size. The other quantities are unchecked. No measured shift was compared for Ba. No measured shift was compared for Tb.", "limits": "There is no silicon channel, gate metal or fixed charge, and the layer was put at the interface by hand. The potentials have no explicit long-range electrostatics. PET-MAD's energies favour large dipoles more than r²SCAN's do, so it probably exaggerates differences between layers. The slab's free faces can set its gap. The melt's height is fixed by an assumed volume for each oxide, which the added thickness mostly repeats.", "note": "This is one small glass. Its step scatters from glass to glass by 0.6 to 1.2 V, depending on the layer, so only the mean of many is a prediction. A state's shares are as our DFT code divides it among the atoms, and another division would give other shares.", "caution": "Some of these results are doubtful; see the notes after them.", "zero_of_the_shifts": "The blank only adds HfO₂ to HfO₂, which should shift nothing, yet its vacuum step lies 0.26 ± 0.05 V from that of the stack with no layer, for an unknown cause. So the zero of these shifts is unsure by about that much, and those from the blank were mostly more negative than the measured ones.", "threshold_shift_of_all_cells_V": {"mean": -1.059, "standard_error": 0.084, "cells": 127, "mean_from_the_stack_with_no_layer": -0.798}, "r2SCAN": {"vacuum_step_hafnia_less_silica_eV": -0.582, "slab_gap_eV": 3.958, "highest_filled_state_shares": {"O": 0.93, "Si": 0.01, "Hf": 0.0, "Tb": 0.05, "Ba": 0.01}, "lowest_empty_state_shares": {"O": 0.39, "Si": 0.0, "Hf": 0.61, "Tb": 0.0, "Ba": 0.0}, "threshold_shift_V": -0.334, "largest_force_left_eV_per_angstrom": 0.093, "dopants": {"Ba": {"effective_coordination_number": 5.69, "oxygen_bond_angstrom": 2.722, "share_of_its_oxygens_on_Si": 0.81, "share_of_its_oxygens_on_Hf": 0.42}, "Tb": {"effective_coordination_number": 5.2, "oxygen_bond_angstrom": 2.238, "share_of_its_oxygens_on_Si": 0.7, "share_of_its_oxygens_on_Hf": 0.5}}, "Si_O_Si_bridges": 37, "oxygens_on_one_Si": 22, "O_O_bonds": 0}, "structure_from_the_learned_potentials": {"cell_angstrom": [10.5, 10.5, 30.0], "elements": "O O O O O O O O O O Si O O Si O Si O Si Si Si O O Si O Si Si O O O O O O O O O Si Si Si Si O O O O Si Si Si Si O O O O O O Si O Si Si Si O Si Si O O O Si O O O O O O O O O Hf O O Hf O O O O Hf Hf O Hf Hf O O O O O O O Hf Hf Hf O O O Hf O O O O Hf O O O O O Hf Hf O O O O Hf O O O Hf Hf O O Hf Hf O O O Hf O Hf O O Hf Hf O Hf O Hf O O O O O Tb Ba Ba O O Tb Ba Ba Ba Ba O O O O O", "tags": "11111101011001100110110011000111111010000000110010101101010001010100000021221212222211112112111112211221111222121222221121212211222221111121221111111111111111111", "positions_angstrom": [[4.54, 2.571, 15.163], [2.578, 2.866, 17.727], [6.868, 7.272, 17.311], [10.222, 10.259, 11.144], [10.09, 4.077, 10.601], [9.849, 0.987, 17.43], [4.453, 9.65, 6.929], [9.756, 7.439, 13.466], [8.537, 1.467, 6.48], [9.033, 6.525, 11.16], [3.195, 5.472, 11.981], [7.376, 3.233, 5.167], [0.946, 4.693, 7.169], [5.974, 1.749, 15.343], [5.922, 7.989, 10.521], [6.876, 3.673, 9.091], [5.668, 2.308, 6.692], [7.038, 9.067, 10.798], [1.16, 3.505, 10.639], [7.638, 4.477, 6.208], [7.546, 4.64, 10.178], [6.953, 2.127, 9.606], [7.037, 1.801, 5.952], [3.736, 7.984, 8.988], [9.842, 10.333, 16.298], [9.7, 10.056, 9.674], [4.227, 7.091, 6.581], [0.634, 2.072, 6.761], [2.06, 8.692, 7.062], [9.595, 6.653, 17.255], [4.013, 4.429, 12.889], [2.051, 4.867, 10.935], [8.25, 9.278, 9.763], [2.775, 0.197, 17.554], [2.474, 6.593, 12.898], [10.15, 5.696, 7.193], [1.588, 4.135, 17.518], [1.544, 3.213, 7.498], [5.978, 0.838, 9.339], [6.539, 0.26, 5.575], [0.088, 8.867, 8.895], [5.784, 6.479, 8.558], [7.687, 3.846, 7.706], [4.573, 2.698, 7.818], [8.419, 7.096, 12.654], [4.872, 7.077, 9.753], [0.469, 8.68, 7.313], [9.09, 5.178, 6.068], [4.211, 6.143, 10.846], [5.279, 3.87, 8.733], [7.694, 8.603, 12.225], [10.352, 9.984, 6.537], [1.336, 2.502, 11.847], [8.404, 7.755, 17.389], [9.738, 0.863, 8.667], [1.774, 9.439, 17.633], [5.798, 6.813, 6.95], [9.07, 5.24, 10.166], [4.536, 1.378, 8.774], [9.944, 0.983, 7.067], [3.575, 8.362, 7.399], [7.362, 6.058, 13.239], [6.461, 5.6, 6.121], [6.005, 0.234, 14.85], [6.073, 9.755, 6.792], [6.178, 0.004, 10.758], [9.519, 5.755, 8.686], [6.605, 8.215, 6.64], [3.15, 3.108, 7.158], [6.627, 10.364, 8.208], [1.504, 2.949, 9.086], [10.481, 7.232, 6.796], [4.674, 1.364, 23.015], [1.198, 7.075, 19.471], [1.172, 8.085, 24.405], [1.169, 9.339, 22.822], [8.037, 10.408, 19.255], [6.421, 5.5, 23.305], [6.428, 2.702, 20.968], [1.174, 6.613, 23.017], [6.42, 4.126, 24.775], [8.168, 9.341, 22.822], [9.922, 5.502, 23.305], [4.674, 2.833, 24.407], [6.503, 7.946, 20.852], [1.123, 3.558, 20.747], [9.781, 1.112, 19.464], [9.952, 5.131, 21.142], [8.171, 6.616, 23.015], [8.1, 5.171, 19.171], [3.005, 2.728, 20.919], [1.175, 4.088, 22.825], [0.625, 4.436, 18.864], [6.42, 0.011, 21.2], [3.138, 6.584, 19.166], [1.171, 8.786, 20.781], [3.083, 1.309, 19.292], [2.924, 1.686, 24.832], [2.921, 4.127, 24.783], [0.86, 9.68, 18.991], [8.142, 3.818, 20.725], [9.917, 1.687, 24.832], [2.924, 6.937, 24.833], [6.407, 5.268, 21.154], [6.265, 1.9, 16.995], [6.47, 6.536, 19.37], [2.679, 5.375, 17.487], [6.421, 9.377, 24.78], [8.172, 1.369, 23.006], [4.672, 6.616, 23.013], [2.942, 10.472, 20.994], [9.919, 0.251, 23.306], [4.665, 3.924, 20.713], [6.42, 6.934, 24.832], [9.922, 6.937, 24.831], [4.678, 9.34, 22.82], [4.669, 4.088, 22.824], [2.921, 0.251, 23.305], [4.806, 7.749, 19.061], [9.808, 2.621, 21.0], [1.171, 1.364, 23.022], [4.706, 9.142, 20.683], [4.673, 8.085, 24.405], [9.935, 10.378, 21.143], [2.922, 9.378, 24.774], [8.172, 2.835, 24.401], [6.476, 1.288, 19.488], [8.184, 2.461, 19.11], [8.172, 4.093, 22.819], [6.426, 1.684, 24.829], [8.171, 8.085, 24.406], [9.92, 4.128, 24.776], [6.424, 0.248, 23.304], [3.037, 7.952, 20.843], [1.146, 1.824, 19.589], [9.9, 6.321, 19.486], [8.207, 9.092, 20.764], [8.417, 7.805, 19.081], [1.172, 2.837, 24.409], [4.882, 10.477, 19.148], [2.923, 5.499, 23.31], [9.917, 9.378, 24.777], [9.869, 7.809, 21.018], [2.939, 5.239, 20.89], [4.775, 2.527, 19.128], [6.015, 4.856, 16.038], [4.664, 3.712, 17.179], [1.044, 6.781, 15.34], [0.926, 7.884, 11.393], [0.734, 9.412, 16.366], [9.82, 0.531, 14.874], [5.948, 4.542, 13.987], [8.325, 0.695, 13.016], [5.141, 9.244, 16.758], [8.506, 3.651, 16.718], [2.036, 2.346, 14.201], [7.079, 2.655, 14.471], [0.746, 4.103, 16.144], [4.902, 5.189, 19.043], [8.674, 9.163, 16.619], [2.638, 8.077, 17.529]]}, "structure_after_r2SCAN": {"cell_angstrom": [10.5, 10.5, 30.0], "elements": "O O O O O O O O O O Si O O Si O Si O Si Si Si O O Si O Si Si O O O O O O O O O Si Si Si Si O O O O Si Si Si Si O O O O O O Si O Si Si Si O Si Si O O O Si O O O O O O O O O Hf O O Hf O O O O Hf Hf O Hf Hf O O O O O O O Hf Hf Hf O O O Hf O O O O Hf O O O O O Hf Hf O O O O Hf O O O Hf Hf O O Hf Hf O O O Hf O Hf O O Hf Hf O Hf O Hf O O O O O Tb Ba Ba O O Tb Ba Ba Ba Ba O O O O O", "tags": "11111101011001100110110011000111111010000000110010101101010001010100000021221212222211112112111112211221111222121222221121212211222221111121221111111111111111111", "positions_angstrom": [[5.046, 2.818, 14.831], [2.915, 3.254, 17.117], [7.397, 7.628, 16.787], [10.315, 10.282, 11.074], [10.069, 4.091, 10.606], [10.408, 1.392, 16.893], [4.453, 9.65, 6.929], [9.979, 7.588, 13.295], [8.537, 1.467, 6.48], [9.12, 6.638, 11.049], [3.223, 5.492, 11.855], [7.376, 3.233, 5.167], [0.946, 4.693, 7.169], [6.516, 2.098, 15.04], [5.939, 8.029, 10.539], [6.876, 3.673, 9.091], [5.668, 2.308, 6.692], [7.048, 9.13, 10.836], [1.152, 3.544, 10.622], [7.638, 4.477, 6.208], [7.552, 4.649, 10.183], [6.963, 2.127, 9.598], [7.037, 1.801, 5.952], [3.736, 7.984, 8.988], [10.353, 10.727, 15.785], [9.706, 10.057, 9.651], [4.227, 7.091, 6.581], [0.634, 2.072, 6.761], [2.06, 8.692, 7.062], [10.086, 7.082, 16.786], [3.936, 4.413, 12.792], [2.014, 4.944, 10.86], [8.24, 9.345, 9.768], [3.309, 0.635, 16.961], [2.691, 6.766, 12.682], [10.15, 5.696, 7.193], [1.974, 4.568, 17.028], [1.544, 3.213, 7.498], [5.978, 0.838, 9.339], [6.539, 0.26, 5.575], [0.088, 8.867, 8.895], [5.784, 6.479, 8.558], [7.687, 3.846, 7.706], [4.573, 2.698, 7.818], [8.604, 7.256, 12.559], [4.911, 7.103, 9.748], [0.469, 8.68, 7.313], [9.09, 5.178, 6.068], [4.336, 6.025, 10.745], [5.279, 3.87, 8.733], [7.778, 8.714, 12.22], [10.352, 9.984, 6.537], [1.329, 2.545, 11.819], [8.901, 8.189, 16.886], [9.738, 0.863, 8.667], [2.319, 9.876, 17.098], [5.798, 6.813, 6.95], [9.079, 5.282, 10.17], [4.536, 1.378, 8.774], [9.944, 0.983, 7.067], [3.575, 8.362, 7.399], [7.59, 6.183, 13.113], [6.461, 5.6, 6.121], [6.647, 0.6, 14.522], [6.073, 9.755, 6.792], [6.146, 0.032, 10.761], [9.519, 5.755, 8.686], [6.605, 8.215, 6.64], [3.15, 3.108, 7.158], [6.627, 10.364, 8.208], [1.504, 2.949, 9.086], [10.481, 7.232, 6.796], [5.178, 1.845, 22.473], [1.694, 7.535, 18.953], [1.676, 8.566, 23.863], [1.674, 9.82, 22.28], [8.534, 10.898, 18.695], [6.925, 5.981, 22.762], [6.918, 3.176, 20.35], [1.678, 7.094, 22.475], [6.924, 4.606, 24.233], [8.672, 9.822, 22.28], [10.426, 5.983, 22.763], [5.178, 3.314, 23.864], [7.013, 8.414, 20.339], [1.597, 4.007, 20.248], [10.26, 1.608, 18.908], [10.45, 5.599, 20.627], [8.676, 7.097, 22.473], [8.595, 5.655, 18.664], [3.476, 3.184, 20.405], [1.679, 4.568, 22.283], [1.072, 4.885, 18.386], [6.928, 0.48, 20.646], [3.635, 7.036, 18.676], [1.667, 9.242, 20.26], [3.531, 1.705, 18.781], [3.428, 2.167, 24.29], [3.426, 4.608, 24.241], [1.46, 10.149, 18.474], [8.641, 4.273, 20.187], [10.421, 2.168, 24.29], [3.428, 7.418, 24.291], [6.901, 5.735, 20.627], [6.81, 2.308, 16.666], [6.957, 6.983, 18.893], [3.114, 5.77, 17.014], [6.925, 9.858, 24.238], [8.676, 1.85, 22.464], [5.176, 7.096, 22.471], [3.456, 10.943, 20.471], [10.424, 0.732, 22.764], [5.143, 4.354, 20.194], [6.925, 7.415, 24.29], [10.426, 7.418, 24.289], [5.182, 9.821, 22.278], [5.173, 4.569, 22.282], [3.426, 0.732, 22.763], [5.32, 8.187, 18.544], [10.289, 3.079, 20.497], [1.675, 1.844, 22.48], [5.24, 9.614, 20.142], [5.178, 8.566, 23.862], [10.438, 10.851, 20.581], [3.426, 9.859, 24.232], [8.676, 3.316, 23.859], [6.966, 1.775, 18.834], [8.718, 2.968, 18.543], [8.676, 4.574, 22.277], [6.93, 2.165, 24.287], [8.675, 8.566, 23.864], [10.424, 4.609, 24.234], [6.928, 0.729, 22.762], [3.547, 8.428, 20.298], [1.629, 2.286, 19.082], [10.39, 6.81, 19.002], [8.696, 9.603, 20.225], [8.906, 8.301, 18.56], [1.676, 3.318, 23.867], [5.389, 10.9, 18.584], [3.427, 5.98, 22.767], [10.421, 9.859, 24.235], [10.356, 8.287, 20.501], [3.43, 5.711, 20.379], [5.171, 2.949, 18.618], [6.212, 5.327, 15.52], [4.979, 4.142, 16.727], [1.545, 7.159, 15.017], [1.066, 8.004, 11.262], [1.25, 9.81, 15.858], [10.368, 0.89, 14.348], [6.084, 4.684, 13.568], [8.713, 1.152, 12.645], [5.622, 9.497, 16.201], [8.854, 4.423, 16.168], [2.292, 2.502, 14.175], [7.544, 3.067, 14.161], [1.089, 4.578, 15.685], [5.383, 5.628, 18.538], [9.177, 9.581, 16.1], [3.158, 8.498, 17.014]]}, "notes_on_the_results": {"known_limit": "Where our DFT code holds a lanthanide's 4f shell in the core, it uses pslibrary's PAW files with an added f projector. That projector was set by agreement with VASP, so a repeat in VASP isn't wholly independent. "}, "run_times": ["melt and quench of 2 cells with the learned potential PET-MAD, 64 runs (161 atoms): 2,252 to 5,806 s each on 4 vCPUs (AMD EPYC, Intel Xeon).", "r²SCAN relaxation in our DFT code, 127 runs (161 atoms): 147 to 1,047 s each on 16 vCPUs (AMD EPYC, Intel Xeon).", "HSE06 single point in our DFT code, 4 runs (161 atoms): 501 to 868 s each on 16 vCPUs (AMD EPYC, Intel Xeon)."]}